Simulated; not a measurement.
{"formula": "YCuBN", "space_group": "P4/nmm", "property": "plasma frequency and Fermi velocity", "method": {"name": "r²SCAN", "program": "The DFT code and BoltzTraP2 26.3.1", "known_error": "In our tests on 28 metals, its plasma frequencies missed the measured ones by 13% in the median and were mostly too high, most of all in the magnets Fe and FeSn, at 1.7 and 2.6 times the measured."}, "notes": ["BoltzTraP2 interpolated the bands from 196 irreducible k-points. The sums over the Fermi surface are at 300 K, without spin–orbit coupling. The plasma frequency is Drude's, unscreened. All electrons are taken to have one mean free path λ, which isn't calculated. Correlations that make electrons heavier are left out."], "structure": {"origin_choice": 2, "cell": {"a": 3.496, "c": 7.705}, "sites": [["Y", "2c", 0.25, 0.25, 0.3346], ["Cu", "2a", 0.75, 0.25, 0], ["B", "2c", 0.25, 0.25, 0.8262], ["N", "2c", 0.25, 0.25, 0.6389]], "relaxed_in": "r²SCAN", "starting_structure": "a calculated one from the Alexandria database"}, "values": {"plasma_frequency_eV": 5.09, "rms_fermi_velocity_1e5_m_per_s": 6.34, "resistivity_times_mean_free_path_1e-16_ohm_m2": 12.3, "lowest_plasma_frequency_eV": 3.57, "highest_plasma_frequency_eV": 5.7, "resistivity_times_mean_free_path_along_best_axis_1e-16_ohm_m2": 9.9, "resistivity_times_mean_free_path_along_worst_axis_1e-16_ohm_m2": 23.9}, "ground_state": {"method": "r²SCAN", "program": "dft", "energy_above_hull_meV_per_atom": 68, "magnetic_order": "none"}, "notes_on_the_results": {"notes": ["The plasma frequency is 5.70 eV in the ab plane and 3.57 along c, with a root mean square of 5.09. On their own k-mesh, these sums have 0.29 states per eV and atom at the Fermi level.", "The resistivity times λ is 9.90 × 10⁻¹⁶ Ω m² in the ab plane and 23.9 along c, with a harmonic mean of 12.3."]}, "run_times": {"this_property": ["r²SCAN single point with band energies, 2 runs (8 atoms, 486 k-points): 11 s (bands at 90 k-points) and 13 s (bands at 196 k-points) on 4 vCPUs (AMD EPYC).", "r²SCAN single point with band energies (8 atoms, 486 k-points, bands at 320 k-points): 9 s on 16 vCPUs (AMD EPYC).", "BoltzTraP2, band interpolation and Boltzmann transport, 2 runs (8 atoms, 4 bands): 5 s (196 irreducible k-points) and 6 s (90 irreducible k-points) on 4 vCPUs (Intel Xeon).", "Together these used 4.7 vCPU-minutes."]}}